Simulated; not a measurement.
{"property": "XPS core-level shifts at a defect", "host": "monoclinic HfO₂", "formula": "HfO2", "space_group": "P2_1/c", "defect": "Si on a site of Hf next to Si on a site of Hf", "symbol": "Si_Hf–Si_Hf(-2)", "charge": -2, "series": ["Core-level shifts of Si in monoclinic HfO₂", "Core-level shifts of the host's atoms around a guest on a site of Hf next to Si on a site of Hf in monoclinic HfO₂"], "method": "Every value is calculated by DFT, and not measured, in the plane-wave PAW program VASP 6.6.1. The cell has 144 sites, on a lattice from r²SCAN in our DFT code, with one mean-value k-point, a cutoff of 410 eV and the PAW files Hf_sv_GW, O and Si_GW. The start is the lowest state of this charge in an earlier search of many sites, shapes and spins, in r²SCAN and HSE06. Its relaxation is in the meta-GGA r²SCAN, as a closed shell. That state's bonds, charges and core levels are used to choose at most three atoms, within 5.5 Å of the defect. On that structure, r²SCAN, the screened hybrid HSE06 and the GGA PBEsol give each one's binding energy as the difference of two total energies (ΔSCF), without and with a whole core hole. Its electron leaves the cell, the valence electrons relax, and the atoms and the other core electrons are held. The hole has no spin, and there is no spin–orbit coupling. Such an energy holds a constant of the PAW file, so only its shift is given, from a reference in the same supercell. Our own code aligns each cell with the perfect one by its far atoms' core levels, and takes out the potential of a charged defect's images, as Kumagai and Oba's point charges (Phys. Rev. B 89, 195205) in the crystal's calculated static permittivity. Bader charges are from critic2, with the smooth valence density summed in the whole density's basins, so they can differ from all-electron ones. The warm-ups start from neutral atoms' density, which in a charged cell draws a harmless warning from VASP's mixer (BRMIX).", "definitions": "A positive shift is to a higher binding energy. It's that between two peaks of one sample, with one Fermi level, in the limit of few defects. A defect that moves the Fermi level also moves all the peaks together, which isn't counted. A charged defect's own potential is counted, with no screening by free carriers or by a nearby defect of the other sign. The initial-state part is from the Kohn–Sham core level in the ground state, and the screening part is the rest, which is negative where the electrons screen the hole better than at the reference. The final state is the one that an SCF with a closed shell reached, and there are no satellites, widths or intensities. Few atoms lie beside a dilute defect, so a shift doesn't show that its peak could be seen. A small v is a vacancy.", "lab_check": "This method missed its lab check, whose mark was a mean miss of 25%. On 36 shifts of a host's atom with one or two known bonds changed, r²SCAN's mean miss was 0.63 eV, or 56% of the measured shifts' mean size (59% in HSE06 and 52% in PBEsol). Of the 34 that were measured at 0.3 eV or more, it gave 33 the right sign and 1 almost no shift, but it gave the smaller shift of Si–H in silicon the wrong sign. All are lines of O, C, Si, Ge or As, so no metal's line was checked, and none was measured at a lone defect in a bulk crystal. They are of the same bond at a surface, at an interface or in a film, where its strain, screening and charge differ. Our shift was too large in 13 of the 14 where our defect was charged (mostly O–H), and too small in 15 of the 22 where it was neutral. On 6 shifts between two forms of a guest, mostly in heavily doped or implanted samples, r²SCAN's mean miss was 2.55 eV (89%), with every sign right. Most of that miss is from two shifts in SiO₂ between forms of opposite charge, which it made about 2.5 times too large.", "known_error": "In our tests in r²SCAN, a cell about twice as large moved 35 shifts at 16 charged defects by a mean 0.02 eV (1.5% of their mean size) and at most 0.08, and 12 shifts at 6 neutral ones by a mean 0.04 eV (6%) and at most 0.15, at a deep defect in silicon. A cutoff of 600 eV with harder PAW files for the light elements moved 20 shifts by a mean 0.01 eV (0.7%). Like atoms' core levels in the perfect cells differ by up to 0.04 eV, and mostly by under 0.01, so a shift of under 0.1 eV means little. Searching 61 defects again, with three times the random moves, found a lower state at 7 of their 183 stable charges (4%).", "notes": ["In our tests on a few gas molecules, the frozen core of this PAW file for Si made Si 2p shifts about 10% larger than all-electron ΔSCF's in PySCF with bonds to F or Cl, and about 20% with bonds to O."], "lines": [{"line": "Si 2p", "atom": "Si1", "which": "the defect's own Si", "neighbours_in_r²SCAN": "4 O at 1.66 to 1.72 Å", "Bader_charge_in_r²SCAN_e": 3.15, "against": "the line of Si_Hf(0) in the same crystal", "shift_eV": {"r²SCAN": -0.68, "HSE06": -0.66, "PBEsol": -0.68}, "agreement_between_methods": "The three methods agree on the sign. They span 0.02 eV, or 3% of their mean size.", "parts_in_r²SCAN_eV": {"initial_state": -0.59, "screening": -0.09}, "alignment_and_images_included_in_r²SCAN_eV": -0.39, "reference_sites_in_r²SCAN": [{"neighbours": "4 O at 1.64 to 1.73 Å", "Bader_charge_e": 3.15}]}, {"line": "Si 2p", "atom": "Si2", "which": "the defect's own Si", "neighbours_in_r²SCAN": "3 O at 1.76 to 1.81 Å", "Bader_charge_in_r²SCAN_e": 1.81, "against": "the line of Si_Hf(0) in the same crystal", "shift_eV": {"r²SCAN": -3.15, "HSE06": -3.16, "PBEsol": -2.8}, "agreement_between_methods": "The three methods agree on the sign. They span 0.36 eV, or 12% of their mean size.", "parts_in_r²SCAN_eV": {"initial_state": -2.82, "screening": -0.33}, "alignment_and_images_included_in_r²SCAN_eV": -0.39, "reference_sites_in_r²SCAN": [{"neighbours": "4 O at 1.64 to 1.73 Å", "Bader_charge_e": 3.15}]}, {"line": "O 1s", "atom": "O3", "which": "the O whose bonds the defect changes most, or one of several such, which is on or near a site of its own, 1.7 Å from the nearest part of the defect", "neighbours_in_r²SCAN": "1 Si at 1.66 Å and 2 Hf at 2.30 to 2.39 Å", "Bader_charge_in_r²SCAN_e": -1.51, "against": "the line of O on the same kind of site in the perfect crystal", "shift_eV": {"r²SCAN": -0.52, "HSE06": -0.57, "PBEsol": -0.53}, "shift_from_the_mean_line_of_all_its_sites_eV": {"r²SCAN": -0.27, "HSE06": -0.31, "PBEsol": -0.29}, "agreement_between_methods": "The three methods agree on the sign. They span 0.05 eV, or 9% of their mean size.", "parts_in_r²SCAN_eV": {"initial_state": -0.66, "screening": 0.14}, "alignment_and_images_included_in_r²SCAN_eV": -0.46, "reference_sites_in_r²SCAN": [{"is_this_atom's": true, "share": 0.5, "neighbours": "4 Hf at 2.14 to 2.25 Å", "Bader_charge_e": -1.35, "shift_from_the_mean_eV": 0.24}, {"share": 0.5, "neighbours": "3 Hf at 2.04 to 2.14 Å", "Bader_charge_e": -1.29, "shift_from_the_mean_eV": -0.24}]}], "structure_in_r²SCAN": {"shape": "One Si lies 0.50 Å from a 7-fold site of Hf, with 4 O at 1.66 to 1.72 Å. One Si lies 0.46 Å from a 7-fold site of Hf, with 3 O at 1.76 to 1.81 Å. Those two atoms are 3.92 Å apart.", "largest_force_eV_per_Å": 0.03, "triplet_above_the_closed_shell_at_this_structure_and_k_point_eV": 1.79, "nearest_and_most_shifted_atoms": {"columns": "atom, x, y and z (Å from the defect's middle), Bader charge (e), and initial-state shift (eV; Hf 4f, O 1s and Si 2p) from its own site in the perfect crystal, or for one of the defect's own atoms from its reference", "rows": ["Si1 -0.177 1.535 1.206 +3.15 -0.59", "Si2 0.178 -1.534 -1.206 +1.81 -2.82", "O3 -1.281 0.722 0.277 -1.51 -0.66", "O4 1.093 0.491 1.429 -1.48 +0.36", "O5 0.430 2.894 0.463 -1.50 +0.20", "O6 -0.030 2.101 2.827 -1.47 +0.35", "O7 1.606 -0.509 -1.131 -1.45 -0.04", "O8 0.924 -2.899 -2.068 -1.46 -0.14", "O9 0.579 -2.177 0.433 -1.45 -0.01", "O10 -2.004 -2.759 -0.190 -1.31 -1.04", "O11 -1.852 -0.106 2.568 -1.30 -0.87", "O12 -0.991 0.203 -2.980 -1.30 -1.11", "O13 -2.399 2.788 2.282 -1.32 -0.97", "O14 -1.520 -2.636 -3.166 -1.30 -0.92", "O15 -1.990 2.907 -0.670 -1.29 -1.15", "Hf16 2.304 -1.073 0.797 +2.63 -0.10", "Hf17 0.174 1.537 -4.032 +2.63 -0.60"]}, "references": {"Si_Hf(0)": "One Si lies 0.52 Å from a 7-fold site of Hf, with 4 O at 1.64 to 1.73 Å."}, "primitive_cell_Å": ["5.1136 0.0000 -0.0068", "0.0000 5.1816 0.0000", "-0.8647 0.0000 5.2237"], "supercell_matrix": [[-1, 2, -1], [1, 2, 1], [2, -1, -1]], "nearest_image_Å": 12.4}, "run_times": ["r²SCAN relaxation in VASP, with core levels and a triplet's single point, 2 runs (144 atoms): 533 to 701 s each on 16 vCPUs (AMD EPYC, Intel Xeon).", "r²SCAN relaxation of the perfect cell in VASP, with core levels and Bader charges (144 atoms): 341 s on 16 vCPUs (AMD EPYC).", "r²SCAN single point in VASP, and its Bader charges in critic2, 3 runs (144 atoms): 196 to 297 s each on 16 vCPUs (AMD EPYC, Intel Xeon).", "r²SCAN single points without a core hole and with each, in VASP, from a semilocal warm-up, 3 runs (144 atoms): 379 to 908 s each on 16 vCPUs (AMD EPYC).", "HSE06 single point without a core hole, in VASP, from a semilocal warm-up, 3 runs (144 atoms): 1,096 to 2,164 s each on 16 vCPUs (AMD EPYC, Intel Xeon).", "HSE06 single point with a core hole, in VASP, from a semilocal warm-up, 6 runs (144 atoms): 1,147 to 2,163 s each on 16 vCPUs (AMD EPYC, Intel Xeon).", "PBEsol single points without a core hole and with each, in VASP, from a semilocal warm-up, 3 runs (144 atoms): 199 to 549 s each on 16 vCPUs (AMD EPYC).", "PBEsol single point without a core hole, in VASP, from a semilocal warm-up (144 atoms): 222 s on 16 vCPUs (AMD EPYC)."]}